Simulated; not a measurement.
{"formula": "Fe2Pt5Ge", "space_group": "Pbam", "property": "relaxed structure and formation energy", "method": {"name": "r²SCAN", "program": "our DFT code", "known_error": "On magnetic metals in our tests, it missed measured formation enthalpies by 0.08 eV per atom and volumes by 2% on average. Its competing phases and elements may have used any of our builds. Put on one zero, their energies agreed within 0.13 meV per atom in nine of ten, but about one magnetic run in fifty ended in another state."}, "notes": ["A learned potential took the relaxation's first steps, and DFT finished it. No distortion of lower symmetry was looked for, except any that an order of spins or orbitals brings, so the crystal may be unstable against one.", "The values with spin–orbit coupling rest on a further run, with no atom moved and the spins started along c. All the others leave it out. In our tests on six compounds, our DFT code and VASP differed by 0.01 eV per atom on average in the coupling's effect on the formation energy.", "The hull is built from a list of measured and predicted phases of these elements, in the same method. Most of those were relaxed by a learned potential and then loosely by DFT, which in a few left the potential's cell as it was.", "In our tests the cohesive energies of 22 transition metals missed by 0.4 eV per atom on average, and a compound carries its elements' errors in proportion.", "The states at the Fermi level are averaged over about 0.1 eV.", "A label such as Pt1 counts that element's sites, in the structure's order.", "The formation energy is relative to ferromagnetic bcc Fe, fcc Pt and diamond Ge.", "Our list of phases has no other structure of this formula, so none was compared.", "r²SCAN puts the magnetic metals Cr, Fe and Co too low in energy beside many of their compounds, so one that has been made can seem unstable, most of all where that element is among its competing phases. In our tests, the formation energies of CoSb, Co₂P, Zr₂Co, HfCo₂, FeGe, FeSi and Cr₃Si lay about 0.1 to 0.2 eV per atom above measured ones, but those of Pt's alloys with Cr or Fe (CrPt₃, FePt, FePt₃ and Fe₃Pt) lay about as far below.", "A non-collinear magnetic order, of which none was calculated, may be lower.", "r²SCAN can give a metal moments that are too large, or that the real one lacks, and can choose the wrong order."], "caution": "Some of these results are doubtful; see the notes after them.", "structure": {"cell": {"a": 5.508, "b": 10.693, "c": 3.965}, "sites": [["Fe", "4g", 0.1912, 0.1408, 0], ["Pt", "2b", 0, 0, 0.5], ["Pt", "4g", 0.2078, 0.3929, 0], ["Pt", "4h", 0.0505, 0.7398, 0.5], ["Ge", "2d", 0, 0.5, 0.5]], "relaxed_in": "r²SCAN", "before_relaxation": {"source": "a calculated one from the Alexandria database", "space_group": "Pbam", "cell": {"a": 5.544, "b": 10.699, "c": 4.029}, "sites": [["Fe", "4g", 0.1959, 0.1422, 0], ["Pt", "2b", 0, 0, 0.5], ["Pt", "4g", 0.2094, 0.3947, 0], ["Pt", "4h", 0.0408, 0.7404, 0.5], ["Ge", "2d", 0, 0.5, 0.5]]}}, "values": {"formation_energy_eV_per_atom": -0.304, "energy_above_hull_meV_per_atom": 58, "cohesive_energy_eV_per_atom": 5.51, "band_gap_eV": 0.0, "states_at_fermi_level_per_eV_per_atom": 0.57, "unenhanced_sommerfeld_coefficient_mJ_per_K2_per_mol_of_atoms": 1.34, "density_g_per_cm3": 16.49, "volume_Å3_per_atom": 14.6, "magnetic_order": "antiferromagnetic", "kind_of_order_is_decided_in_this_method": true, "net_moment_μB_per_formula_unit": 0.0, "formation_energy_with_spin_orbit_eV_per_atom": -0.278, "band_gap_with_spin_orbit_eV": 0.0, "states_at_fermi_level_with_spin_orbit_per_eV_per_atom": 0.59, "dimensions_of_bonding": 3, "is_polar": false, "nearest_neighbours_Å": {"Pt–Ge": 2.56, "Fe–Pt": 2.66}, "neighbours": {"Fe": "10 Pt at 2.66 to 2.87 Å and 2 Ge at 3.01 Å [cuboctahedron]", "Pt1": "4 Fe at 2.70 Å, 2 Ge at 2.75 Å and 6 Pt at 2.80 Å [cuboctahedron]", "Pt2": "2 Ge at 2.56 Å, 4 Fe at 2.69 to 2.87 Å and 6 Pt (2 at 2.80, 2 at 2.82 and 2 at 2.90 Å)", "Pt3": "1 Ge at 2.58 Å, 4 Fe (2 at 2.66 and 2 at 2.71 Å) and 7 Pt at 2.76 to 2.90 Å [cuboctahedron]", "Ge": "8 Pt (4 at 2.56, 2 at 2.58 and 2 at 2.75 Å) and 4 Fe at 3.01 Å [distorted cuboctahedron]"}, "shortest_distances_of_other_pairs_Å": {"Fe–Fe": 3.61, "Ge–Ge": 3.97}, "lowest_mixture_of_other_formulas": [{"formula": "FePt", "space_group": "P4/mmm", "share_of_atoms": 0.375, "formation_energy_eV_per_atom": -0.341, "structure_is_from": "the Materials Project"}, {"formula": "Pt2Ge", "space_group": "I4/mmm", "share_of_atoms": 0.375, "formation_energy_eV_per_atom": -0.428, "structure_is_by_analogy": true}, {"formula": "FePt3", "space_group": "Pm-3m", "share_of_atoms": 0.25, "formation_energy_eV_per_atom": -0.297, "structure_is_from": "the Materials Project"}], "energy_above_that_mixture_meV_per_atom": 58}, "notes_on_the_results": {"notes": ["In its magnetic order, a distortion strains the crystal by up to 0.9% and shifts atoms by up to 0.01 Å, which is averaged out in the structure that is given."]}, "run_times": {"relaxation_and_ground_state": ["The learned potential PET-OMat, first guess at the structure, which DFT may not use (16 atoms): 9 s on 4 vCPUs (AMD EPYC).", "Our DFT code, r²SCAN single point, 2 runs (16 atoms): 27 s (140 k-points, light settings) and 29 s (40 k-points, spin-polarised) on 4 vCPUs (Intel Xeon).", "Our DFT code, r²SCAN single point, 19 runs (spin-polarised): from 14 s (16 atoms, 140 k-points, light settings) to 96 s (32 atoms, 192 k-points) on 16 vCPUs (Intel Xeon), summing to 13 min.", "Our DFT code, r²SCAN relaxation, 3 runs (spin-polarised): from 44 s (16 atoms, 180 k-points, 6 steps) to 3.8 min (32 atoms, 96 k-points, 7 steps) on 16 vCPUs (Intel Xeon), summing to 8.0 min.", "Our DFT code, r²SCAN single point with band energies (32 atoms, 192 k-points, bands at 139 k-points, spin-polarised): 3.7 min on 16 vCPUs (Intel Xeon).", "Our DFT code, r²SCAN single point with density of states (32 atoms, 48 k-points, 384-point k-mesh for the density of states, spin-polarised): 2.5 min on 16 vCPUs (Intel Xeon).", "Our DFT code, r²SCAN+SOC single point with density of states (32 atoms, 48 k-points, 384-point k-mesh for the density of states): 5.7 min on 16 vCPUs (Intel Xeon).", "Together these used 8.8 vCPU-hours."]}}